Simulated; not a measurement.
{"formula": "Sr2AlOsO6", "space_group": "Fm-3m", "property": "magnetic ordering temperature, exchange couplings and magnons", "method": {"name": "r²SCAN linear response, with a classical Monte Carlo", "program": "The DFT code and UppASD 6.0.2", "known_error": "On insulators it came within a fifth of the measured ordering temperature for 10 of 16 in our first test, but within a quarter for only 3 of 11 in a second, where it gave 0.5 to 5 times the measured one."}, "notes": ["These values belong to the calculated collinear order, which may well not be the real one, and another order would have others.", "The spins are turned slightly, with all the electrons free to relax, and the energy is mapped on E = −Σ J e·e over pairs of unit vectors, so a positive J favours parallel spins.", "The response is on a k-mesh of 108 points, with 212 empty bands and a smearing of 0.05 eV.", "The model leaves out anisotropy, which can hold a collinear order against a small gain.", "The Curie–Weiss temperature is much rougher than an ordering temperature, and can have the wrong sign where couplings compete.", "A coupling's neighbours are the number of such pairs that an atom of its first site has, on average.", "With the same couplings, quantum spins S would have mean-field and Curie–Weiss temperatures (S + 1)/S times as large as these classical ones.", "The values leave out spin–orbit coupling.", "The remaining notes are on the crystal's structure and ground state.", "The magnetic orders were compared without spin–orbit coupling, which is strong on Os, and can change which is lowest.", "r²SCAN can choose the wrong magnetic order, or give one to a crystal that really has none."], "caution": "Some of these results are doubtful; see the notes after them.", "structure": {"cell": {"a": 7.719}, "sites": [["Sr", "8c", 0.25, 0.25, 0.25], ["Al", "4a", 0, 0, 0], ["Os", "4b", 0.5, 0.5, 0.5], ["O", "24e", 0.2464, 0, 0]], "relaxed_in": "r²SCAN", "starting_structure": "a calculated one from the Alexandria database"}, "values": {"neel_temperature_K": null, "mean_field_temperature_K": null, "curie_weiss_temperature_K": -529, "model_keeps_the_order": false, "magnon_bandwidth_meV": null, "mean_spins_with_what_they_induce_μB": {"Os": 2.81}, "chief_couplings": [{"pair": "Os–Os", "distance_Å": 5.46, "neighbours": 4, "spins": "parallel", "J_meV": -21.5}, {"pair": "Os–Os", "distance_Å": 5.46, "neighbours": 8, "spins": "opposed", "J_meV": -8.6}, {"pair": "Os–Os", "distance_Å": 7.72, "neighbours": 4, "spins": "parallel", "J_meV": 4.0}, {"pair": "Os–Os", "distance_Å": 7.72, "neighbours": 2, "spins": "parallel", "J_meV": 1.6}, {"pair": "Os–Os", "distance_Å": 9.45, "neighbours": 16, "spins": "opposed", "J_meV": -0.19}, {"pair": "Os–Os", "distance_Å": 9.45, "neighbours": 8, "spins": "parallel", "J_meV": -0.03}]}, "ground_state": {"method": "r²SCAN", "program": "dft", "energy_above_hull_meV_per_atom": 0, "magnetic_order": "antiferromagnetic"}, "notes_on_the_results": {"notes": ["In this calculation it is an insulator. The moment on O (0.12 μB) counts as induced, and not as a spin.", "All of one atom's couplings add up to: Os +4.79 meV. In such a sum each counts as positive where it favours this order. The model fades them out between 7 and 14 Å, and each sum is of the faded ones, though the chief couplings are given whole. Couplings that aren't listed change these sums markedly. Pairs that the crystal's symmetry relates have different couplings in this order, which no Heisenberg model on a rigid lattice would give. The couplings are therefore averaged, and then add up to: Os +72.9 meV. In the model, parallel spins lie 105 meV per spin above this order, with the structure held.", "In the model this order is stable against every small turn, so no spiral, canting or other order lies lower. That is for the averaged couplings. With those that were calculated, a small turn lowers this order's energy markedly, so a canted state or another order may lie lower.", "In a classical Monte Carlo (UppASD) it orders at 160 K, against 282 K in mean field. Couplings that oppose this order cancel 42% of those that favour it. The Monte Carlo's figure is sensitive to errors in that share.", "Magnons, by UppASD's linear spin-wave theory without anisotropy: their band is 84 meV wide, and long waves travel at 49 km/s in the fastest direction and 25 in the slowest.", "Since the couplings that were calculated leave this order far from stable, neither its ordering temperatures nor its magnons count as values.", "The remaining notes are on the crystal's structure and ground state.", "Without a U, the gap in r²SCAN of a compound with moments on an open d shell can be several times too narrow."]}, "run_times": {"this_property": ["r²SCAN single point (20 atoms, 64 k-points, spin-polarised, light settings): 17 s on 4 vCPUs (Intel Xeon).", "r²SCAN single point with exchange couplings (20 atoms, 108 k-points, spin-polarised): 2.7 min on 16 vCPUs (Intel Xeon).", "UppASD, classical Heisenberg Monte Carlo temperature scan with the model's ground state and spin waves (2 spins and 86 couplings per cell, supercells of some thousands of spins): 33 s on 16 vCPUs (AMD EPYC).", "Together these used 54 vCPU-minutes."]}}